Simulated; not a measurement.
{"formula": "LaMnRuC2", "space_group": "I-4m2", "property": "electric field gradients and quadrupole couplings", "method": {"name": "r²SCAN", "program": "dft", "known_error": "In our tests on 74 crystals, none a known magnet or with a U, 83 quadrupole couplings lay typically 10% from the measured ones, but small ones can be far off, and in four salts with nearly degenerate d orbitals Fe's Mössbauer splittings were mostly 1.6 to 3 times too large."}, "notes": ["The gradients are for atoms at rest. Vzz is the tensor's principal value of largest size. A coupling is the size of eQVzz/h, for the isotope's tabulated quadrupole moment Q (Stone, IAEA, INDC(NDS)-0833, 2021).", "The gradients are those of the magnetic state, whose order, uneven filling of the orbitals or slight distortion can give a site a gradient or an asymmetry that the structure's symmetry forbids. Where it makes a site's atoms differ, the largest is given. An NQR line leaves out the hyperfine field of that order, which would split it.", "The remaining notes are on the crystal's structure and ground state.", "r²SCAN can give a metal moments that are too large, or that the real one lacks, and can choose the wrong order."], "caution": "Some of these results are doubtful; see the notes after them.", "values": {"sites": {"La": {"Vzz_1e21_V_per_m2": -14.3, "asymmetry": 0.0, "isotope": "139La", "quadrupole_coupling_size_MHz": 71.3, "highest_NQR_line_MHz": 15.3}, "Mn": {"Vzz_1e21_V_per_m2": 5.95, "asymmetry": 0.0, "Vzz_axis": "along c", "isotope": "55Mn", "quadrupole_coupling_size_MHz": 47.4, "highest_NQR_line_MHz": 14.2}, "Ru": {"Vzz_1e21_V_per_m2": 5.79, "asymmetry": 0.0, "isotope": "101Ru", "quadrupole_coupling_size_MHz": 64.4, "highest_NQR_line_MHz": 19.3}, "C": {"Vzz_1e21_V_per_m2": -0.44, "asymmetry": 0.86}}}, "structure": {"cell": {"a": 3.57, "c": 10.946}, "sites": [["La", "2a", 0, 0, 0], ["Mn", "2c", 0, 0.5, 0.25], ["Ru", "2d", 0, 0.5, 0.75], ["C", "4e", 0, 0, 0.3455]], "relaxed_in": "r²SCAN", "starting_structure": "a guess, made by putting other elements into a known structure and scaling its cell"}, "ground_state": {"method": "r²SCAN", "program": "dft", "energy_above_hull_meV_per_atom": 150, "magnetic_order": "ferromagnetic"}, "notes_on_the_results": {"notes": ["By Löwdin's projections, Mn's d orbitals hold 5.69 electrons, and dxy + dx²−y² − (dxz + dyz)/2 − dz² is 0.00, with z along the axis of Vzz. These counts move charge from anions to cations, so they compare only between sites with like neighbours, and to about 0.03 electron. A positive imbalance makes Vzz more positive, but uneven p orbitals, which aren't counted, often outweigh it.", "At La, Ru and C, a coarser mesh of k-points may change the gradient by up to a quarter, or by 0.04 × 10²¹ V/m² where it is small.", "Where the asymmetry is near 1, Vzz's sign and axis say little."]}, "run_times": {"this_property": ["r²SCAN single point with electric field gradients (5 atoms, 6,561 k-points, spin-polarised): 48 s on 16 vCPUs (AMD EPYC).", "r²SCAN single point with electric field gradients (5 atoms, 2,700 k-points, spin-polarised): 74 s on 4 vCPUs (AMD EPYC).", "r²SCAN single point (5 atoms, 1,200 k-points, spin-polarised): 42 s on 4 vCPUs (AMD EPYC).", "Together these used 21 vCPU-minutes."]}}